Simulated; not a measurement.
{"formula": "KTl2OsCl8", "space_group": "P2/m", "property": "Mössbauer parameters", "of": {"nucleus": "189Os"}, "method": {"name": "r²SCAN+rVV10", "program": "dft", "known_error": "These runs use the DFT code's usual PAW data, as the ground state did."}, "notes": ["The parameters are for atoms at rest. Velocities are for the γ ray of 36.2 keV. The coupling is eQVzz, for the ground level's tabulated quadrupole moment Q of +860 mb (Stone, IAEA, INDC(NDS)-0833, 2021).", "The hyperfine field rests on the calculated magnetic order, leaves out its orbital and dipolar parts, which can be as large, and isn't given as a value. It has hardly been tested at this nucleus, and may be several times off.", "The isomer shift is against a source of ¹⁸⁹Ir, from the density at the nucleus by a straight line that is fitted to the measured shifts of 5 sites. So few sites, none of them in an alloy, make the known error itself unsure, and three of them are complex ions, which we calculated in salts of our own choice. We haven't compared this nucleus's calculated couplings with measured ones.", "Spin–orbit coupling is left out, which can move the gradients at and beside Tl and Os. In our tests it moved some heavy elements' by next to nothing, and Bi's in Bi₂Se₃ by over half.", "The gradients are those of the magnetic state, whose order, uneven filling of the orbitals or slight distortion can give a site a gradient or an asymmetry that the structure's symmetry forbids.", "The gradient at Os depends on how its open d shell is filled, which spin–orbit coupling, left out here, can change. In our tests on four salts of Fe with nearly degenerate d orbitals, the splittings were mostly 1.6 to 3 times too large.", "The remaining notes are on the crystal's structure and ground state.", "The ground state's two gaps alone don't show whether spin–orbit coupling has inverted the bands.", "Without a U, the gap in r²SCAN+rVV10 of a compound with moments on an open d shell can be several times too narrow.", "The magnetic orders were compared without spin–orbit coupling, which is strong on Os, and can change which is lowest.", "r²SCAN+rVV10 can choose the wrong magnetic order, or give one to a crystal that really has none."], "caution": "The crystal's structure or ground state is in some doubt; see the notes after the results.", "values": {"sites": {"Os": {"isomer_shift_mm_per_s": 0.5, "quadrupole_coupling_mm_per_s": -12.16, "Vzz_1e21_V_per_m2": -17.1, "asymmetry": 0.02, "Vzz_axis": "towards a neighbouring Cl", "contact_hyperfine_field_T": null}}}, "structure": {"cell": {"a": 5.707, "b": 8.965, "c": 7.44, "beta": 114.78}, "sites": [["K", "1a", 0, 0, 0], ["Tl", "2k", 0, 0.2413, 0.5], ["Os", "1b", 0, 0.5, 0], ["Cl", "2m", 0.3165, 0, 0.7323], ["Cl", "2n", 0.2295, 0.5, 0.8106], ["Cl", "4o", 0.2647, 0.3157, 0.2051]], "relaxed_in": "r²SCAN+rVV10", "starting_structure": "a calculated one from the Alexandria database"}, "ground_state": {"method": "r²SCAN+rVV10", "program": "dft", "energy_above_hull_meV_per_atom": 91, "magnetic_order": "antiferromagnetic"}, "notes_on_the_results": {"notes": ["At Os the calculation gives a contact hyperfine field of size 59.4 T.", "By Löwdin's projections in the DFT code, Os's d orbitals hold 6.27 electrons, and dxy + dx²−y² − (dxz + dyz)/2 − dz² is −0.19, with z along the axis of Vzz. These counts move charge from anions to cations, so they compare only between sites with like neighbours, and to about 0.03 electron. A positive imbalance makes Vzz more positive, but uneven p orbitals, which aren't counted, often outweigh it.", "The remaining notes are on the crystal's structure and ground state.", "The crystal's strongest bonds, judged by their lengths, formed layers before its relaxation, and now form a three-dimensional network."]}, "run_times": {"this_property": ["r²SCAN+rVV10 single point with electric field gradients (24 atoms, 75 k-points, spin-polarised): 39 s on 16 vCPUs (Intel Xeon).", "r²SCAN+rVV10 single point (24 atoms, 75 k-points, spin-polarised): 83 s on 16 vCPUs (Intel Xeon).", "Together these used 33 vCPU-minutes."]}}